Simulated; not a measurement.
{"formula": "K6ZnS4", "space_group": "P6_3mc", "property": "effective masses", "method": {"name": "r²SCAN+rVV10 without spin–orbit coupling or phonons, as the bare bands' conductivity masses, averaged over each edge's carriers at 300 K", "program": "The DFT code and BoltzTraP2 26.3.1", "known_error": "We have no test on bands as narrow as its holes', whose masses depend strongly on the functional, and whose real carriers often hop as small polarons, while in our tests the electrons' masses of 12 semiconductors were 8% off HSE06's."}, "notes": ["A carrier's mass is the harmonic mean over directions.", "The distance to the next band is the least at one k-point, among the states within 0.1 eV of the edge.", "The remaining notes are on the crystal's structure and ground state.", "The gap in r²SCAN+rVV10 is typically 20 to 30% too narrow, by our tests."], "structure": {"cell": {"a": 9.741, "c": 7.548}, "sites": [["K", "6c", 0.1471, 0.8529, 0], ["K", "6c", 0.4731, 0.5269, 0.3189], ["Zn", "2b", "1/3", "2/3", 0.7032], ["S", "2b", "1/3", "2/3", 0.0221], ["S", "6c", 0.1977, 0.8023, 0.6048]], "relaxed_in": "r²SCAN+rVV10", "starting_structure": "a calculated one from the Materials Project"}, "values": {"electron_mass_mₑ": 0.44, "electron_masses_by_direction_mₑ": {"in the ab plane": 0.41, "along c": 0.51}, "electron_density_of_states_mass_mₑ": 0.42, "effective_density_of_conduction_states_at_300_K_per_cm3": 6.9e+18, "conduction_bottom_at": "Γ", "distance_to_the_next_conduction_band_eV": 1.29, "hole_mass_mₑ": 3.4, "hole_masses_by_direction_mₑ": {"in the ab plane": 13, "along c": 1.4}, "hole_density_of_states_mass_mₑ": 4.4, "effective_density_of_valence_states_at_300_K_per_cm3": 2.3e+20, "valence_top_at": "Γ", "distance_to_the_next_valence_band_eV": 0.0}, "ground_state": {"method": "r²SCAN+rVV10", "program": "dft", "energy_above_hull_meV_per_atom": 0, "magnetic_order": "none"}, "run_times": {"this_property": ["r²SCAN+rVV10 single point with band energies, 5 runs (22 atoms, 3×3×3 k-mesh): from 21 s (bands at 20 k-points) to 1.9 min (bands at 320 k-points) on 16 vCPUs (Intel Xeon), summing to 5.4 min.", "BoltzTraP2, band interpolation and Boltzmann transport (22 atoms, 13 bands, 110 irreducible k-points): 3 s on 4 vCPUs (AMD EPYC).", "Together these used 86 vCPU-minutes."]}}